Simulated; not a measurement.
{"formula": "DyMo2SbO9", "space_group": "C2/c", "property": "band gap", "method": {"name": "HSE06, without phonons or spin–orbit coupling, but for the values that name the coupling", "program": "our DFT code"}, "notes": ["HSE06's band edges were sought on its k-mesh, at points where the ground state's bands lie at or near their edges, and where its own levels pointed to a narrower gap. So a place that symmetry doesn't fix is usually taken from those bands, and is only rough.", "Real 4f levels can lie within the gap, and absorb light below it.", "Coordinates of k are in the reciprocal axes of the conventional cell.", "The remaining notes are on the crystal's structure and ground state.", "Dy is calculated as trivalent, with its 4f electrons held in the core, so their moment and levels are left out. Its PAW file is pslibrary's, regenerated with an added f projector that was set by agreement with VASP.", "The ground state's values with spin–orbit coupling are our DFT code's without it, plus the changes that VASP finds in r²SCAN, since our DFT code can't add it with our PAW files that hold 4f electrons in the core."], "values": {"band_gap_eV": 4.22, "gap_type": "indirect", "valence_top_at": "Γ", "conduction_bottom_at": "near k = (0.42, 0, 0.08)", "least_direct_gap_eV": 4.27, "least_direct_gap_at": "near k = (0.35, 0, 0.1)", "band_gap_with_spin_orbit_eV": 4.21, "least_direct_gap_with_spin_orbit_eV": 4.26}, "structure": {"cell": {"a": 12.901, "b": 14.098, "c": 10.708, "beta": 123.9}, "sites": [["Dy", "4e", 0, 0.1259, 0.25], ["Dy", "4e", 0, 0.6712, 0.25], ["Mo", "8f", 0.1533, 0.1066, 0.0266], ["Mo", "8f", 0.2462, 0.1882, 0.6956], ["Sb", "8f", 0.1352, 0.4821, 0.5345], ["O", "8f", 0.0183, 0.4416, 0.6012], ["O", "8f", 0.0808, 0.0143, 0.8988], ["O", "8f", 0.0831, 0.2141, 0.9339], ["O", "8f", 0.1175, 0.2625, 0.2725], ["O", "8f", 0.1339, 0.0881, 0.1757], ["O", "8f", 0.1401, 0.1651, 0.5042], ["O", "8f", 0.1785, 0.2693, 0.7545], ["O", "8f", 0.1873, 0.4085, 0.9229], ["O", "8f", 0.2135, 0.423, 0.2014]], "relaxed_in": "r²SCAN", "starting_structure": "a calculated one from the Materials Project"}, "ground_state": {"method": "r²SCAN", "program": "our DFT code", "energy_above_hull_meV_per_atom": 0, "band_gap_eV": 3.44, "band_gap_with_spin_orbit_eV": 3.43, "magnetic_order_without_4f_moments": "none"}, "notes_on_the_results": {"notes": ["At their nearest, the two edges' k-points lie 0.28 Å⁻¹ apart.", "The gap with spin–orbit coupling is HSE06's, less the 0.01 eV that the coupling takes from the gap in VASP's r²SCAN on this structure. That is only an estimate. The least direct gap with it is estimated in the same way. The coupling can't be added in our DFT code, since our PAW files with 4f electrons in the core are only scalar-relativistic."], "on_the_method": {"known_error": "In our tests on 35 oxides of early transition metals to which it gave over 4 eV, HSE06's gap was always wider than the measured one, mostly an edge of absorption, by 1.0 eV on average."}}, "run_times": {"this_property": ["Our DFT code, HSE06 single point with band energies (52 atoms, 8 k-points, bands at 5 k-points): 6.2 min on 32 vCPUs (AMD EPYC)."]}}